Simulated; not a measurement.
{"formula": "Y2NiZn16", "space_group": "R3m", "property": "plasma frequency and Fermi velocity", "method": {"name": "r²SCAN", "program": "The DFT code and BoltzTraP2 26.3.1", "known_error": "In our tests on 28 metals, its plasma frequencies missed the measured ones by 13% in the median and were mostly too high, most of all in the magnets Fe and FeSn, at 1.7 and 2.6 times the measured."}, "notes": ["BoltzTraP2 interpolated the bands from 1572 irreducible k-points. The sums over the Fermi surface are at 300 K, without spin–orbit coupling. The plasma frequency is Drude's, unscreened. All electrons are taken to have one mean free path λ, which isn't calculated. Correlations that make electrons heavier are left out."], "structure": {"cell": {"a": 8.803, "c": 12.932}, "sites": [["Y", "3a", 0, 0, 0], ["Y", "3a", 0, 0, 0.3311], ["Ni", "3a", 0, 0, 0.5645], ["Zn", "3a", 0, 0, 0.7595], ["Zn", "9b", 0.1617, 0.8383, 0.4956], ["Zn", "9b", 0.1652, 0.8348, 0.1493], ["Zn", "9b", 0.1709, 0.8291, 0.8442], ["Zn", "18c", 0.0442, 0.3773, 0.3284]], "relaxed_in": "r²SCAN", "starting_structure": "a calculated one from the Alexandria database"}, "values": {"plasma_frequency_eV": 3.49, "rms_fermi_velocity_1e5_m_per_s": 4.37, "resistivity_times_mean_free_path_1e-16_ohm_m2": 19.4, "lowest_plasma_frequency_eV": 3.32, "highest_plasma_frequency_eV": 3.82, "resistivity_times_mean_free_path_along_best_axis_1e-16_ohm_m2": 16.7, "resistivity_times_mean_free_path_along_worst_axis_1e-16_ohm_m2": 21.2}, "ground_state": {"method": "r²SCAN", "program": "dft", "energy_above_hull_meV_per_atom": 25, "magnetic_order": "none"}, "notes_on_the_results": {"notes": ["The plasma frequency is 3.32 eV in the ab plane and 3.82 along c, with a root mean square of 3.49. On their own k-mesh, these sums have 0.37 states per eV and atom at the Fermi level.", "The resistivity times λ is 21.2 × 10⁻¹⁶ Ω m² in the ab plane and 16.7 along c, with a harmonic mean of 19.4."]}, "run_times": {"this_property": ["r²SCAN single point with band energies, 9 runs (19 atoms, 175 k-points): from 20 s (bands at 44 k-points) to 4.6 min (bands at 1,572 k-points) on 16 vCPUs (AMD EPYC), summing to 13 min.", "BoltzTraP2, band interpolation and Boltzmann transport, 5 runs (19 atoms): from 3 s (5 bands, 44 irreducible k-points) to 18 s (6 bands, 1,572 irreducible k-points) on 4 vCPUs (AMD EPYC), summing to 36 s.", "Together these used 3.5 vCPU-hours."]}}